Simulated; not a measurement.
{"formula": "Ca3Tm2UN6", "space_group": "C2/m", "property": "relaxed structure and formation energy", "method": {"name": "r²SCAN", "program": "Our DFT code, and our DFT code for spin–orbit coupling", "known_error": "On compounds of Pa to Cm in our tests, with or without rVV10, it missed over 50 measured formation enthalpies by 0.07 to 0.08 eV per atom and 147 volumes by 2.2% on average. Its competing phases and elements may have used any of our builds. Put on one zero, their energies agreed within 0.13 meV per atom in nine of ten, but about one magnetic run in fifty ended in another state."}, "notes": ["A learned potential took the relaxation's first steps, and DFT finished it. No distortion of lower symmetry was looked for, except any that an order of spins or orbitals brings, so the crystal may be unstable against one.", "The values with spin–orbit coupling rest on a further run, with no atom moved. All the others leave it out. With Pa to Cm we haven't tested the coupling's effect on the formation energy against measurement, and it can differ much between functionals and between programs.", "The hull is built from a list of measured and predicted phases of these elements, in the same method. Most of those were relaxed by a learned potential and then loosely by DFT, which in a few left the potential's cell as it was.", "A label such as Ca1 counts that element's sites, in the structure's order.", "Our list of phases has no other structure of this formula, so none was compared.", "Tm is calculated as trivalent, with its 4f electrons held in the core, so their moment and levels are left out. Its PAW file is pslibrary's, regenerated with an added f projector that was set by agreement with VASP.", "In our tests against measurement, r²SCAN bound U₂N₃ too strongly, by 0.12 to 0.15 eV per atom, though it had UN's formation energy right.", "Uranium has no stable isotope, so this crystal is radioactive.", "The gap in r²SCAN is typically 20 to 30% too narrow, by our tests.", "With spin–orbit coupling a gap in r²SCAN is usually too narrow, so it needn't be nearer the real one than the gap without."], "values": {"formation_energy_eV_per_atom": -1.728, "energy_above_hull_meV_per_atom": 0, "band_gap_eV": 1.73, "gap_is_direct": false, "least_direct_gap_eV": 1.78, "density_g_per_cm3": 7.51, "volume_Å3_per_atom": 14.37, "magnetic_order_without_4f_moments": "none", "formation_energy_with_spin_orbit_eV_per_atom": -1.749, "band_gap_with_spin_orbit_eV": 1.59, "least_direct_gap_with_spin_orbit_eV": 1.63, "dimensions_of_bonding": 3, "is_polar": false, "nearest_neighbours_Å": {"U–N": 2.21, "Tm–N": 2.38, "Ca–N": 2.5}, "neighbours": {"Ca1": "6 N (4 at 2.50 and 2 at 2.65 Å) [CaN₆ octahedron, angles 81 to 99°]", "Ca2": "6 N (2 at 2.50, 2 at 2.52 and 2 at 2.62 Å) [CaN₆ octahedron, angles 80 to 97°]", "Tm": "6 N at 2.38 Å, 3 U (2 at 3.42 and 1 at 3.43 Å) and 3 Tm (2 at 3.42 and 1 at 3.43 Å) [TmN₆ octahedron, angles 81 to 96°]", "U": "6 N (2 at 2.21 and 4 at 2.24 Å) and 6 Tm (4 at 3.42 and 2 at 3.43 Å) [UN₆ octahedron]", "N1": "1 U at 2.21 Å, 2 Tm at 2.38 Å and 3 Ca (2 at 2.52 and 1 at 2.65 Å)", "N2": "1 U at 2.24 Å, 2 Tm at 2.38 Å and 3 Ca (2 at 2.50 and 1 at 2.62 Å)"}, "shortest_distances_of_other_pairs_Å": {"Ca–Ca": 3.41, "Ca–Tm": 3.44, "Ca–U": 3.45}, "lowest_mixture_of_other_formulas": [{"formula": "Ca3UN4", "space_group": "P2/c", "share_of_atoms": 0.667, "formation_energy_eV_per_atom": -1.511, "structure_is_by_analogy": true}, {"formula": "TmN", "space_group": "Fm-3m", "share_of_atoms": 0.333, "formation_energy_eV_per_atom": -2.124, "structure_is_from": "the Materials Project"}], "energy_above_that_mixture_meV_per_atom": -13}, "structure": {"cell": {"a": 5.931, "b": 10.278, "c": 5.994, "beta": 109.27}, "sites": [["Ca", "2a", 0, 0, 0], ["Ca", "4g", 0, 0.3318, 0], ["Tm", "4h", 0, 0.1667, 0.5], ["U", "2d", 0, 0.5, 0.5], ["N", "4i", 0.2596, 0, 0.7143], ["N", "8j", 0.23, 0.3428, 0.7188]], "relaxed_in": "r²SCAN", "before_relaxation": {"source": "a calculated one from the Alexandria database", "space_group": "C2/m", "cell": {"a": 5.967, "b": 10.339, "c": 6.029, "beta": 109.3}, "sites": [["Ca", "2a", 0, 0, 0], ["Ca", "4g", 0, 0.3319, 0], ["Tm", "4h", 0, 0.1667, 0.5], ["U", "2d", 0, 0.5, 0.5], ["N", "4i", 0.26, 0, 0.714], ["N", "8j", 0.2296, 0.3431, 0.7185]]}}, "notes_on_the_results": {"notes": ["Through its 6 N, each Ca shares edges with 6 Ca, 4 Tm and 2 U, and corners with 4 Tm and 2 U. Through its 6 N, Tm shares edges with 6 Ca, 3 Tm and 3 U, and corners with 6 Ca. Through its 6 N, U shares edges with 6 Ca and 6 Tm, and corners with 6 Ca.", "The formation energy is relative to fcc Ca, hcp Tm (with weak ferromagnetic 5d moments in r²SCAN; another order or stacking of that metal may lie slightly lower), α-U and N₂ molecules.", "Formation energies here have false steps from one lanthanide to the next. The energy above the hull mostly cancels these steps. These calculations overstate the lanthanides' contraction. In our r²SCAN tests against measured cells, insulators' volumes were typically 2% too large with Pr or Nd and 1 to 2% too small with Dy to Tm, against 0.5% too large with Y, La or Lu. Tm's empty 4f level may really lie below the conduction band, and narrow the gap.", "No moments survive from a start with parallel spins.", "The band gap is indirect, from the zone-boundary point k = (0.5, 0.5, −0.5) to a point near k = (0.69, 0, −0.37). The least direct gap lies at a point near k = (0.63, 0.08, −0.36). Here k is in the reciprocal axes of the conventional cell.", "The earlier builds can't add it with PAW files that hold 4f electrons in the core. The two runs' gaps are 1.58 eV with the coupling and 1.72 eV without it, and the gap that is given adds that change to the ground state's own."]}, "run_times": {"relaxation_and_ground_state": ["The learned potential PET-OMat, first guess at the structure, which DFT may not use (12 atoms): 8 s on 4 vCPUs (Intel Xeon).", "Our DFT code, r²SCAN single point, 2 runs (12 atoms): 25 s (4×4×4 k-mesh, spin-polarised) and 29 s (240 k-points) on 4 vCPUs (Intel Xeon).", "Our DFT code, r²SCAN relaxation (12 atoms, 4×4×4 k-mesh, 9 steps): 81 s on 4 vCPUs (Intel Xeon).", "Our DFT code, r²SCAN single point with band energies (12 atoms, 4×4×4 k-mesh, bands at 96 k-points): 12 s on 16 vCPUs (Intel Xeon).", "Our DFT code, r²SCAN single point with band energies, 2 runs (12 atoms, 4×4×4 k-mesh): 14 s (bands at 15 k-points) and 18 s (bands at 50 k-points) on 4 vCPUs (Intel Xeon).", "Our DFT code, r²SCAN single point with band energies (12 atoms, 36 k-points, bands at 11 k-points): 12 s on 4 vCPUs (Intel Xeon).", "Our DFT code, r²SCAN+SOC single point with band energies (12 atoms, 36 k-points, bands at 11 k-points, with a search for the band edges over many further k-points): 45 s on 4 vCPUs (AMD EPYC).", "Together these used 19 vCPU-minutes."]}}